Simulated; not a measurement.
{"material": "amorphous SiO₂/largely crystalline HfO₂ with an oxide layer of 50% Ce and 50% Y", "family": "dipole layers between amorphous silica and largely crystalline hafnia", "design": {"dopant": "Y", "codopant": "Ce", "share": 50}, "added_cations_1e14_per_cm2": {"Ce": 3.63, "Y": 3.63}, "method": "Learned potentials made this structure. NEP89 quenched the two films, and PET-MAD relaxed them, and then, with every mass set to 25 u, melted the middle of the stack at 5000 K, held it at 3200 K for 4.5 ps, cooled it to 1400 K in 9 ps and then to 100 K, and relaxed it. r²SCAN at 500 eV (PAW, Γ point, dipole correction) then relaxed it for up to 12 steps, towards 0.12 eV/Å. Atoms tagged 0 stayed where the potentials put them, and those tagged 2 moved as one body. The undoped stacks' and crystalline oxides' values were calculated beforehand in the DFT code, with the same PAW files. A threshold shift is the vacuum step of a blank, which is the same stack with a layer of HfO₂, less this stack's.", "check_against_measurements": "This method missed its check: for six elements, differences between mean shifts were 0.32 V off, where 0.25 was allowed and predicting no change gives 0.44. That supports a large change's direction, and not its size. The other quantities are unchecked. No measured shift was compared for Ce. Measured with Y alone, in other stacks: −0.14 V for 0.1 nm of its oxide, and −0.22 V for 0.7 nm (Zheng et al., IEEE Transactions on Electron Devices, 2022).", "limits": "There is no silicon channel, gate metal or fixed charge, and the layer was put at the interface by hand. The potentials have no explicit long-range electrostatics. PET-MAD's energies favour large dipoles more than r²SCAN's do, so it probably exaggerates differences between layers. The slab's free faces can set its gap. The melt's height is fixed by an assumed volume for each oxide, which the added thickness mostly repeats.", "note": "This is one small glass. Its step scatters from glass to glass by 0.6 to 1.2 V, depending on the layer, so only the mean of many is a prediction. A state's shares are as the DFT code divides it among the atoms, and another division would give other shares.", "zero_of_the_shifts": "The blank only adds HfO₂ to HfO₂, which should shift nothing, yet its vacuum step lies 0.26 ± 0.05 V from that of the stack with no layer, for an unknown cause. So the zero of these shifts is unsure by about that much, and those from the blank were mostly more negative than the measured ones.", "threshold_shift_of_all_cells_V": {"mean": -0.413, "standard_error": 0.062, "cells": 125, "mean_from_the_stack_with_no_layer": -0.145}, "left_out_of_the_mean_because": "the gap was under 0.2 eV", "r2SCAN": {"vacuum_step_hafnia_less_silica_eV": -2.665, "slab_gap_eV": 0.029, "highest_filled_state_shares": {"O": 0.96, "Si": 0.03, "Hf": 0.0, "Y": 0.0, "Ce": 0.01}, "lowest_empty_state_shares": {"O": 0.03, "Si": 0.0, "Hf": 0.0, "Y": 0.0, "Ce": 0.97}, "threshold_shift_V": 1.563, "largest_force_left_eV_per_angstrom": 0.089, "dopants": {"Ce": {"effective_coordination_number": 4.55, "oxygen_bond_angstrom": 2.259, "share_of_its_oxygens_on_Si": 0.38, "share_of_its_oxygens_on_Hf": 0.62}, "Y": {"effective_coordination_number": 5.06, "oxygen_bond_angstrom": 2.222, "share_of_its_oxygens_on_Si": 0.39, "share_of_its_oxygens_on_Hf": 0.61}}, "Si_O_Si_bridges": 42, "oxygens_on_one_Si": 13, "O_O_bonds": 0}, "structure_from_the_learned_potentials": {"cell_angstrom": [10.5, 10.5, 29.0], "elements": "O Si O Si O O Si Si O Si O Si O O O O Si O O O O Si Si O O O Si O O O O O Si O O O O Si O O O O Si O O Si Si Si O O O Si O O Si O O O O O O Si Si O O O O O Si Si Si Si O O O O O Hf O Hf O Hf O O O O Hf O O O Hf O O O Hf Hf O O O O O Hf O O O Hf O O O O O Hf Hf Hf Hf Hf Hf O O Hf O O O O Hf Hf O Hf O O Hf O Hf O O O O Hf Hf Hf O O O O O Y Y O O O O O O Y Ce Ce Ce Ce O O O O O O O Y", "tags": "1100011110000011101010000110011010101000100101000000110010011111111111001212111211112212122112111112212212221221121221222122121222221111221212111111111111111111111111", "positions_angstrom": [[1.515, 5.58, 11.579], [6.739, 2.647, 11.072], [5.775, 4.204, 5.396], [0.482, 7.724, 6.04], [7.397, 4.171, 7.406], [2.923, 3.942, 9.938], [5.442, 10.483, 10.611], [6.434, 9.025, 12.982], [5.443, 8.078, 13.92], [7.151, 4.893, 5.96], [1.87, 5.605, 8.275], [2.647, 4.184, 8.286], [4.549, 8.046, 6.298], [10.038, 4.964, 7.271], [6.92, 2.756, 9.485], [2.797, 3.563, 12.727], [8.701, 7.768, 11.251], [0.224, 9.252, 5.495], [7.989, 7.882, 9.802], [6.677, 8.81, 7.411], [5.721, 1.408, 11.321], [1.114, 0.074, 5.948], [10.056, 5.0, 5.64], [2.691, 8.866, 8.201], [0.391, 0.531, 7.316], [0.23, 9.734, 15.421], [2.85, 4.6, 11.449], [0.072, 7.45, 7.615], [1.223, 1.496, 5.167], [10.256, 5.907, 9.783], [10.482, 1.045, 11.92], [8.544, 4.627, 5.136], [2.794, 9.362, 9.712], [0.797, 4.043, 5.16], [1.468, 9.687, 12.928], [3.434, 2.932, 5.451], [6.706, 10.154, 9.658], [5.918, 7.465, 6.929], [4.088, 4.281, 7.55], [10.306, 6.548, 5.158], [4.014, 5.634, 12.003], [8.363, 1.619, 7.501], [0.286, 5.98, 8.296], [6.885, 5.948, 14.491], [2.669, 10.062, 6.001], [5.878, 7.007, 15.132], [9.507, 0.617, 8.124], [7.537, 9.067, 8.756], [5.611, 6.534, 8.221], [2.092, 7.518, 5.988], [8.942, 9.605, 8.228], [4.738, 3.371, 6.354], [8.274, 2.393, 11.65], [9.701, 1.27, 9.58], [7.131, 2.637, 7.891], [1.788, 3.089, 7.413], [10.171, 4.466, 12.923], [5.706, 2.26, 7.124], [6.842, 6.506, 5.992], [9.128, 6.249, 11.768], [4.034, 10.416, 9.843], [9.732, 2.118, 10.933], [1.409, 10.301, 14.471], [7.564, 8.07, 12.365], [6.276, 3.91, 11.964], [2.994, 8.117, 10.719], [2.218, 7.283, 14.442], [1.442, 10.092, 10.264], [0.526, 10.043, 11.595], [10.429, 5.149, 11.287], [1.808, 2.898, 5.776], [3.081, 8.616, 6.636], [9.912, 8.863, 11.44], [2.011, 8.872, 23.86], [7.121, 5.394, 18.044], [5.511, 8.87, 23.856], [4.241, 2.849, 19.076], [0.312, 1.144, 19.69], [9.15, 6.625, 16.397], [3.762, 2.472, 23.422], [1.88, 2.368, 19.889], [3.583, 1.193, 19.805], [3.65, 10.462, 18.128], [2.085, 5.274, 20.197], [3.764, 3.942, 22.032], [7.264, 3.941, 22.041], [5.486, 9.128, 17.775], [2.02, 6.429, 23.805], [4.878, 3.184, 16.477], [0.261, 3.945, 22.044], [7.261, 2.468, 23.427], [0.438, 10.355, 18.045], [7.255, 9.809, 18.381], [9.011, 6.428, 23.812], [3.834, 6.578, 19.641], [0.28, 6.454, 19.744], [6.345, 7.93, 16.389], [4.483, 1.851, 14.346], [3.789, 5.35, 18.049], [2.015, 3.621, 23.852], [7.265, 1.216, 21.841], [10.497, 1.304, 16.45], [3.77, 6.47, 21.846], [0.254, 1.219, 21.846], [9.009, 5.311, 20.227], [5.514, 5.059, 22.329], [0.259, 9.19, 22.047], [7.264, 6.468, 21.85], [5.647, 7.746, 19.426], [3.76, 9.19, 22.04], [9.009, 3.619, 23.86], [7.341, 6.542, 19.699], [2.067, 9.105, 18.369], [3.763, 7.721, 23.433], [3.79, 1.237, 16.133], [0.261, 7.724, 23.44], [9.011, 5.06, 22.336], [1.999, 7.736, 19.805], [5.513, 1.176, 23.792], [7.262, 7.72, 23.436], [3.76, 1.215, 21.841], [9.036, 0.301, 20.235], [7.264, 9.188, 22.042], [5.513, 6.426, 23.806], [2.649, 6.58, 16.236], [0.26, 2.472, 23.43], [5.444, 0.248, 20.173], [5.512, 10.304, 22.323], [0.264, 6.471, 21.855], [9.009, 8.872, 23.864], [2.01, 10.308, 22.329], [5.509, 3.618, 23.853], [5.562, 3.997, 18.18], [1.993, 4.768, 15.931], [10.133, 2.412, 18.275], [5.522, 5.256, 20.144], [2.01, 1.18, 23.797], [9.01, 10.308, 22.33], [7.254, 0.899, 19.555], [2.014, 5.061, 22.33], [7.052, 2.606, 18.535], [9.008, 1.177, 23.803], [0.363, 5.184, 18.207], [4.517, 6.151, 15.395], [5.502, 0.223, 16.472], [7.011, 1.179, 15.24], [1.117, 3.602, 14.246], [2.083, 2.003, 16.914], [1.961, 10.352, 20.176], [0.986, 1.399, 14.523], [10.376, 3.572, 10.665], [5.326, 9.382, 11.826], [2.842, 10.173, 15.218], [8.022, 4.682, 13.191], [4.944, 3.845, 14.107], [3.271, 7.566, 12.684], [9.343, 8.5, 16.909], [9.085, 4.416, 17.376], [3.674, 7.902, 17.731], [8.696, 0.545, 16.39], [1.111, 7.728, 17.223], [6.967, 3.234, 14.503], [9.87, 3.211, 15.759], [9.111, 7.591, 19.114], [7.064, 10.26, 13.713], [2.138, 3.813, 18.251]]}, "structure_after_r2SCAN": {"cell_angstrom": [10.5, 10.5, 29.0], "elements": "O Si O Si O O Si Si O Si O Si O O O O Si O O O O Si Si O O O Si O O O O O Si O O O O Si O O O O Si O O Si Si Si O O O Si O O Si O O O O O O Si Si O O O O O Si Si Si Si O O O O O Hf O Hf O Hf O O O O Hf O O O Hf O O O Hf Hf O O O O O Hf O O O Hf O O O O O Hf Hf Hf Hf Hf Hf O O Hf O O O O Hf Hf O Hf O O Hf O Hf O O O O Hf Hf Hf O O O O O Y Y O O O O O O Y Ce Ce Ce Ce O O O O O O O Y", "tags": "1100011110000011101010000110011010101000100101000000110010011111111111001212111211112212122112111112212212221221121221222122121222221111221212111111111111111111111111", "positions_angstrom": [[1.52, 5.479, 11.553], [6.75, 2.552, 11.06], [5.775, 4.204, 5.396], [0.482, 7.724, 6.04], [7.397, 4.171, 7.406], [2.896, 3.845, 9.896], [5.414, 10.425, 10.594], [6.335, 8.868, 12.926], [5.307, 7.892, 13.795], [7.151, 4.893, 5.96], [1.87, 5.605, 8.275], [2.647, 4.184, 8.286], [4.549, 8.046, 6.298], [10.038, 4.964, 7.271], [6.936, 2.74, 9.489], [2.761, 3.343, 12.594], [8.628, 7.669, 11.22], [0.224, 9.252, 5.495], [7.935, 7.829, 9.768], [6.677, 8.81, 7.411], [5.71, 1.344, 11.312], [1.114, 0.074, 5.948], [10.056, 5.0, 5.64], [2.691, 8.866, 8.201], [0.391, 0.531, 7.316], [0.266, 9.302, 15.244], [2.822, 4.46, 11.4], [0.072, 7.45, 7.615], [1.223, 1.496, 5.167], [10.259, 5.879, 9.785], [10.51, 0.975, 11.917], [8.544, 4.627, 5.136], [2.77, 9.331, 9.707], [0.797, 4.043, 5.16], [1.413, 9.386, 12.736], [3.434, 2.932, 5.451], [6.696, 10.146, 9.651], [5.918, 7.465, 6.929], [4.088, 4.281, 7.55], [10.306, 6.548, 5.158], [3.993, 5.452, 11.979], [8.363, 1.619, 7.501], [0.286, 5.98, 8.296], [6.63, 5.675, 14.276], [2.669, 10.062, 6.001], [5.664, 6.741, 14.938], [9.507, 0.617, 8.124], [7.537, 9.067, 8.756], [5.611, 6.534, 8.221], [2.092, 7.518, 5.988], [8.942, 9.605, 8.228], [4.738, 3.371, 6.354], [8.282, 2.296, 11.658], [9.692, 1.2, 9.6], [7.131, 2.637, 7.891], [1.788, 3.089, 7.413], [10.178, 4.35, 12.874], [5.706, 2.26, 7.124], [6.842, 6.506, 5.992], [9.111, 6.169, 11.765], [3.989, 10.404, 9.857], [9.741, 2.056, 10.929], [1.449, 9.857, 14.305], [7.495, 7.921, 12.351], [6.291, 3.784, 11.994], [2.953, 8.069, 10.704], [1.951, 6.925, 14.283], [1.374, 10.027, 10.179], [0.456, 9.94, 11.495], [10.407, 5.089, 11.271], [1.808, 2.898, 5.776], [3.081, 8.616, 6.636], [9.775, 8.84, 11.372], [1.849, 8.343, 23.535], [6.972, 4.923, 17.746], [5.349, 8.341, 23.531], [4.14, 2.37, 18.854], [0.151, 0.675, 19.394], [8.994, 6.071, 15.984], [3.6, 1.943, 23.097], [1.733, 1.88, 19.629], [3.412, 0.713, 19.488], [3.457, 9.939, 17.866], [1.915, 4.767, 19.876], [3.602, 3.413, 21.706], [7.101, 3.412, 21.716], [5.288, 8.734, 17.64], [1.858, 5.9, 23.48], [4.659, 2.811, 16.245], [0.099, 3.416, 21.719], [7.098, 1.939, 23.102], [0.269, 9.858, 17.811], [7.152, 9.292, 18.116], [8.848, 5.899, 23.487], [3.673, 6.102, 19.355], [0.132, 5.953, 19.392], [6.168, 7.552, 16.24], [4.442, 1.544, 14.128], [3.642, 4.886, 17.774], [1.853, 3.091, 23.527], [7.103, 0.686, 21.516], [10.429, 0.819, 16.212], [3.607, 5.941, 21.521], [0.091, 0.69, 21.521], [8.853, 4.814, 19.905], [5.352, 4.53, 22.004], [0.097, 8.661, 21.722], [7.102, 5.939, 21.525], [5.479, 7.265, 19.193], [3.598, 8.661, 21.715], [8.847, 3.09, 23.535], [7.2, 6.062, 19.387], [1.878, 8.614, 18.148], [3.6, 7.192, 23.108], [3.693, 0.822, 15.834], [0.099, 7.194, 23.115], [8.849, 4.531, 22.011], [1.84, 7.246, 19.589], [5.35, 0.647, 23.467], [7.099, 7.191, 23.111], [3.598, 0.686, 21.516], [8.874, -0.183, 19.923], [7.101, 8.658, 21.717], [5.35, 5.897, 23.481], [2.428, 6.132, 16.015], [0.098, 1.943, 23.105], [5.294, -0.289, 19.793], [5.35, 9.775, 21.998], [0.101, 5.942, 21.53], [8.847, 8.342, 23.539], [1.848, 9.778, 22.004], [5.346, 3.089, 23.528], [5.413, 3.542, 17.934], [1.899, 4.28, 15.676], [9.982, 1.936, 17.985], [5.373, 4.751, 19.836], [1.847, 0.651, 23.472], [8.847, 9.778, 22.005], [7.115, 0.411, 19.217], [1.852, 4.532, 22.005], [6.928, 2.094, 18.1], [8.845, 0.648, 23.478], [0.21, 4.663, 17.89], [4.282, 5.904, 15.125], [5.386, -0.08, 16.392], [6.95, 0.958, 15.269], [1.047, 3.161, 14.011], [2.006, 1.452, 16.79], [1.794, 9.861, 19.889], [1.148, 0.967, 14.408], [10.363, 3.51, 10.622], [5.292, 9.289, 11.754], [2.925, 9.631, 14.919], [8.04, 4.486, 13.233], [4.901, 3.585, 13.963], [3.154, 7.351, 12.621], [9.15, 8.014, 16.586], [8.917, 3.941, 17.017], [3.486, 7.428, 17.501], [8.644, -0.008, 16.155], [0.87, 7.184, 17.094], [6.971, 3.056, 14.592], [9.756, 2.663, 15.434], [8.932, 7.076, 18.762], [6.954, 10.068, 13.721], [2.009, 3.331, 17.986]]}, "run_times": ["melt and quench of 2 cells with the learned potential PET-MAD, 64 runs (166 atoms): 2,122 to 6,489 s each on 4 vCPUs (AMD EPYC, Intel Xeon).", "r²SCAN relaxation, 128 runs (166 atoms): 437 to 18,633 s each on 16 vCPUs (AMD EPYC, Intel Xeon).", "HSE06 single point, 4 runs (166 atoms): 492 to 839 s each on 16 vCPUs (AMD EPYC)."]}